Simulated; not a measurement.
{"formula": "AgIrSbO6", "space_group": "P-31c", "property": "Mössbauer parameters", "of": {"nucleus": "121Sb"}, "method": {"name": "r²SCAN", "program": "dft", "known_error": "In our tests its isomer shifts missed 16 measured ones by 0.5 mm/s on average, and its quadrupole couplings missed 83 measured ones of various elements, three of them Sb's, by 10% in the median."}, "notes": ["The parameters are for atoms at rest. Velocities are for the γ ray of 37.13 keV. The coupling is eQVzz, for the ground level's tabulated quadrupole moment Q of −543 mb (Stone, IAEA, INDC(NDS)-0833, 2021).", "The hyperfine field rests on the calculated magnetic order, leaves out its orbital and dipolar parts, and isn't given as a value. At Sb in Pd₂MnSb it was 15% too large (Phys. Rev. C 13, OSTI 7362589).", "The isomer shift is against InSb, from the density at the nucleus by a straight line that is fitted to the measured shifts of 16 sites. In our tests that line put InSb itself at +0.47 mm/s, and not at zero. How well it ranks similar crystals hasn't been tested.", "Spin–orbit coupling is left out, which can move the gradients at and beside Ir and Sb. In our tests it moved some heavy elements' by next to nothing, and Bi's in Bi₂Se₃ by over half.", "The gradients are those of the magnetic state, whose order, uneven filling of the orbitals or slight distortion can give a site a gradient or an asymmetry that the structure's symmetry forbids.", "The remaining notes are on the crystal's structure and ground state.", "A non-collinear magnetic order, of which none was calculated, may be lower.", "Without a U, r²SCAN can turn an insulating oxide or halide with moments into a metal.", "The magnetic orders were compared without spin–orbit coupling, which is strong on Ir, and can change which is lowest.", "r²SCAN can give a metal moments that are too large, or that the real one lacks, and can choose the wrong order."], "caution": "The crystal's structure or ground state is in some doubt; see the notes after the results.", "structure": {"cell": {"a": 5.246, "c": 9.572}, "sites": [["Ag", "2b", 0, 0, 0], ["Ir", "2c", "1/3", "2/3", 0.25], ["Sb", "2d", "2/3", "1/3", 0.25], ["O", "12i", 0.0092, 0.3754, 0.1381]], "relaxed_in": "r²SCAN", "starting_structure": "a calculated one from the Alexandria database"}, "values": {"sites": {"Sb": {"isomer_shift_mm_per_s": 6.01, "quadrupole_coupling_mm_per_s": -2.85, "Vzz_1e21_V_per_m2": 6.5, "asymmetry": 0.12, "Vzz_axis": "at 61° to its shortest bond (to O)", "contact_hyperfine_field_T": null}}}, "ground_state": {"method": "r²SCAN", "program": "dft", "energy_above_hull_meV_per_atom": 74, "magnetic_order": "antiferromagnetic"}, "notes_on_the_results": {"notes": ["At Sb the calculation gives a contact hyperfine field of size 0.1 T.", "By Löwdin's projections, Sb's valence shell holds 1.08 s and 1.73 p electrons, of which the p orbital along the axis of Vzz holds 0.55 electrons, and the two across it 0.59 each on average. These counts move charge from anions to cations, so they compare only between sites with like neighbours, and to about 0.03 electron. In our tests an imbalance of under 0.2 electron followed the gradient poorly. In a few test crystals an s electron was worth about −19 mm/s of shift, and a p electron +1.", "The remaining notes are on the crystal's structure and ground state.", "In its magnetic order, a distortion strains the crystal by up to 0.3% and shifts atoms by up to 0.02 Å, which is averaged out in the structure that is given."]}, "run_times": {"this_property": ["r²SCAN single point with electric field gradients, 2 runs (36 atoms, spin-polarised): 29 s (128 k-points) and 42 s (224 k-points) on 16 vCPUs (AMD EPYC).", "r²SCAN single point (36 atoms, 192 k-points, spin-polarised): 49 s on 16 vCPUs (AMD EPYC).", "Together these used 32 vCPU-minutes."]}}